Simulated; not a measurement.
{"formula": "C32H30Mn2N2O10", "space_group": "P-1", "property": "relaxed structure and formation energy", "method": {"name": "r²SCAN+rVV10", "program": "dft", "known_error": "On molecular and organic crystals with hydrogen in our tests, none with a Hubbard U, it put 14 formation energies 0.1 eV per atom below their measured enthalpies, and made volumes 5% too small, on average. Its competing phases and elements may have used one too. Put on one zero, their energies agreed within 0.13 meV per atom in nine of ten, but about one magnetic run in fifty ended in another state."}, "notes": ["The hull is built from a list of measured and predicted phases of these elements, in the same method. Most of those were relaxed by a learned potential and then loosely by DFT, which in a few left the potential's cell as it was.", "In our tests the cohesive energies of 22 transition metals missed by 0.4 eV per atom on average, and a compound carries its elements' errors in proportion.", "The formation energy leaves out zero-point energy, which matters with so much hydrogen.", "An organic compound can lie far above the hull and still keep, since its bonds change only over high barriers.", "The groups are judged by their atoms' distances, and leave out bonds to metals.", "A label such as H1 counts that element's sites, in the structure's order.", "The formation energy is relative to N₂ molecules, H₂ molecules, antiferromagnetic δ-Mn (lower in r²SCAN+rVV10 than its usual form), graphite and O₂ molecules.", "Our list of phases has no other structure of this formula, so none was compared.", "Without a U, the gap in r²SCAN+rVV10 of a compound with moments on an open d shell can be several times too narrow.", "r²SCAN+rVV10 can choose the wrong magnetic order, or give one to a crystal that really has none."], "values": {"formation_energy_eV_per_atom": -0.364, "energy_above_hull_meV_per_atom": 156, "cohesive_energy_eV_per_atom": 5.12, "band_gap_eV": 1.02, "gap_is_direct": true, "least_direct_gap_eV": 1.02, "density_g_per_cm3": 1.67, "volume_Å3_per_atom": 9.31, "magnetic_order": "antiferromagnetic", "kind_of_order_is_decided_in_this_method": true, "net_moment_μB_per_formula_unit": 0.0, "covalent_groups_of_non_metals_per_formula_unit": {"C12H10N2": 1, "C10H8O4": 2, "H2O": 2}, "dimensions_of_bonding": 2, "is_polar": false, "nearest_neighbours_Å": {"H–O": 0.98, "H–C": 1.08, "C–O": 1.25, "N–C": 1.34, "C–C": 1.35, "Mn–O": 2.11}, "neighbours": {"N": "2 C at 1.34 Å (118° apart) and 1 Mn at 2.23 Å", "H1, H2, H3, H4, H5, H6, H7, H8, H9, H10, H11, H13 and H15": "1 C at 1.08 to 1.10 Å", "H12 and H14": "1 O at 0.98 to 0.99 Å, facing 1 O at 1.64 to 1.75 Å (O–H···O 175 to 177°)", "Mn": "5 O at 2.11 to 2.33 Å and 1 N at 2.23 Å", "C1 and C9": "1 H at 1.08 Å, 1 N at 1.34 Å and 1 C at 1.38 Å (N–C–C 123°)", "C2, C4, C7, C8, C11, C13 and C16": "1 H at 1.08 to 1.09 Å and 2 C at 1.35 to 1.45 Å (C–C–C 119 to 126°)", "C3 and C15": "2 O at 1.25 to 1.28 Å (121 to 123° apart) and 1 C at 1.52 Å", "C5 and C14": "2 H at 1.09 to 1.10 Å (106 to 109° apart) and 2 C at 1.50 to 1.52 Å (C–C–C 114 to 117°)", "C6, C10 and C12": "3 C at 1.39 to 1.51 Å", "O1, O2, O3 and O4": "1 C at 1.25 to 1.28 Å and 1 Mn at 2.11 to 2.33 Å (C–O–Mn 89 to 163°)", "O5": "2 H at 0.98 and 0.99 Å (107° apart) and 1 Mn at 2.14 Å"}, "lowest_mixture_of_other_formulas": [{"formula": "C", "share_of_atoms": 0.388}, {"formula": "NH3·H2O", "space_group": "Pbca", "share_of_atoms": 0.184, "formation_energy_eV_per_atom": -0.675}, {"formula": "CH4", "space_group": "I-43m", "share_of_atoms": 0.165, "formation_energy_eV_per_atom": -0.258, "structure_is_from": "the Materials Project"}, {"formula": "H2O", "space_group": "R-3", "share_of_atoms": 0.158, "formation_energy_eV_per_atom": -1.067, "structure_is_from": "the Materials Project"}, {"formula": "MnO(OH)", "space_group": "P2_1/c", "share_of_atoms": 0.105, "formation_energy_eV_per_atom": -1.754, "structure_is_from": "the Materials Project"}], "energy_above_that_mixture_meV_per_atom": 156}, "structure": {"cell": {"a": 7.583, "b": 8.044, "c": 13.538, "alpha": 77.2, "beta": 74.75, "gamma": 63.5}, "sites": [["N", "2i", 0.0095, 0.1389, 0.3007], ["H", "2i", 0.0782, 0.4601, 0.5956], ["H", "2i", 0.1258, 0.3643, 0.937], ["H", "2i", 0.148, 0.9077, 0.7853], ["H", "2i", 0.1176, 0.0342, 0.0594], ["H", "2i", 0.1915, 0.3865, 0.7458], ["H", "2i", 0.1765, 0.4773, 0.4075], ["H", "2i", 0.2017, 0.6315, 0.9627], ["H", "2i", 0.1923, 0.1801, 0.3734], ["H", "2i", 0.3485, 0.7401, 0.3006], ["H", "2i", 0.3798, 0.9516, 0.9444], ["H", "2i", 0.4491, 0.6226, 0.0539], ["H", "2i", 0.4013, 0.1573, 0.568], ["H", "2i", 0.4706, 0.131, 0.2258], ["H", "2i", 0.4544, 0.3179, 0.5845], ["H", "2i", 0.4658, 0.348, 0.8052], ["Mn", "2i", 0.241, 0.8323, 0.5637], ["C", "2i", -0.0078, 0.0994, 0.2132], ["C", "2i", 0.0143, 0.3719, 0.8977], ["C", "2i", 0.0172, 0.2368, 0.5751], ["C", "2i", 0.0522, 0.3821, 0.7908], ["C", "2i", 0.0446, 0.585, 0.3781], ["C", "2i", 0.0888, 0.6079, 0.2615], ["C", "2i", 0.1418, 0.0671, 0.1267], ["C", "2i", 0.1687, 0.6258, 0.0462], ["C", "2i", 0.18, 0.1495, 0.3021], ["C", "2i", 0.2702, 0.6132, 0.2045], ["C", "2i", 0.3082, 0.6192, 0.0976], ["C", "2i", 0.3225, 0.0738, 0.1285], ["C", "2i", 0.3376, 0.1194, 0.2188], ["C", "2i", 0.4188, 0.6231, 0.2547], ["C", "2i", 0.4681, 0.5495, 0.6772], ["C", "2i", 0.4935, 0.0308, 0.0438], ["O", "2i", 0.1074, 0.7788, 0.4632], ["O", "2i", 0.1931, 0.1104, 0.5779], ["O", "2i", 0.378, 0.5276, 0.6169], ["O", "2i", 0.4559, 0.708, 0.6821], ["O", "2i", 0.487, 0.8085, 0.438]], "relaxed_in": "r²SCAN+rVV10", "before_relaxation": {"source": "a measured one from the Crystallography Open Database", "space_group": "P-1", "cell": {"a": 7.666, "b": 8.237, "c": 13.737, "alpha": 79.71, "beta": 76.31, "gamma": 63.43}, "sites": [["N", "2i", 0.0182, 0.1325, 0.2959], ["H", "2i", 0.0488, 0.4532, 0.5978], ["H", "2i", 0.1088, 0.369, 0.9246], ["H", "2i", 0.1137, 0.9131, 0.7957], ["H", "2i", 0.1293, 0.0377, 0.0649], ["H", "2i", 0.1663, 0.3822, 0.7508], ["H", "2i", 0.1711, 0.5054, 0.4029], ["H", "2i", 0.1903, 0.6225, 0.9847], ["H", "2i", 0.2003, 0.1715, 0.3582], ["H", "2i", 0.3535, 0.7187, 0.3024], ["H", "2i", 0.4027, 0.9457, 0.9505], ["H", "2i", 0.4241, 0.6124, 0.0674], ["H", "2i", 0.4304, 0.16, 0.5575], ["H", "2i", 0.4532, 0.1256, 0.2229], ["H", "2i", 0.4629, 0.3059, 0.5668], ["H", "2i", 0.4847, 0.349, 0.793], ["Mn", "2i", 0.2361, 0.8313, 0.5712], ["C", "2i", 0.0023, 0.0936, 0.2082], ["C", "2i", 0.0126, 0.376, 0.8916], ["C", "2i", 0.0192, 0.2276, 0.5756], ["C", "2i", 0.0469, 0.3831, 0.787], ["C", "2i", 0.0513, 0.5932, 0.3788], ["C", "2i", 0.0933, 0.6086, 0.2644], ["C", "2i", 0.1482, 0.0634, 0.1238], ["C", "2i", 0.1648, 0.6206, 0.0544], ["C", "2i", 0.1863, 0.1435, 0.2987], ["C", "2i", 0.2718, 0.6109, 0.2089], ["C", "2i", 0.3048, 0.6144, 0.1044], ["C", "2i", 0.3254, 0.0715, 0.1272], ["C", "2i", 0.34, 0.1153, 0.2174], ["C", "2i", 0.4222, 0.6197, 0.2589], ["C", "2i", 0.4596, 0.5507, 0.6792], ["C", "2i", 0.4921, 0.0322, 0.0428], ["O", "2i", 0.0927, 0.7924, 0.4689], ["O", "2i", 0.1896, 0.1051, 0.5858], ["O", "2i", 0.3708, 0.5314, 0.6174], ["O", "2i", 0.4447, 0.7037, 0.6901], ["O", "2i", 0.4892, 0.797, 0.4518]]}}, "measured": ["Measured at an unlisted temperature: a = 7.666 Å, b = 8.237 Å, c = 13.737 Å, α = 79.71°, β = 76.31° and γ = 63.43° (Xin et al., Crystal Growth & Design, 2012; COD 4502780). The relaxed volume is 5.8% smaller. In the measured cell, the relaxed fractional coordinates put every atom but H within 0.20 Å of its measured place, and every H within 0.30 Å. A measured place of H is often rough, above all where it was found with X-rays, which hardly see H and put it too near the atom that it is bonded to."], "notes_on_the_results": {"notes": ["DFT reaches this structure both by itself and after a learned potential has taken the relaxation's first steps. No distortion of lower symmetry was looked for, except any that an order of spins or orbitals brings, so the crystal may be unstable against one.", "Its volume ends 6% smaller than in the measured structure from which it began. The calculation leaves out thermal and zero-point expansion.", "The strongest bonds, judged by their lengths, form layers, and the shortest contact between those is H–O at 1.75 Å. Between atoms other than H it is O–O at 2.73 Å.", "The band gap is direct, at the zone-boundary point k = (0, 0.5, 0.5). The conduction bands are as low at the zone-boundary point k = (0.5, 0.5, 0.5), to within 0.01 eV. Here k is in the reciprocal axes of the conventional cell."]}, "run_times": {"relaxation_and_ground_state": ["The learned potential PET-OMat, first guess at the structure, which DFT may not use (76 atoms): 52 s on 4 vCPUs (AMD EPYC).", "r²SCAN+rVV10 single point, 24 runs (spin-polarised): from 22 s (76 atoms, 32 k-points, light settings) to 97 s (76 atoms, 96 k-points) on 16 vCPUs (AMD EPYC), summing to 18 min.", "r²SCAN+rVV10 relaxation, 6 runs (76 atoms, spin-polarised): from 27 s (18 k-points, 2 steps) to 3.5 min (60 k-points, 2 steps) on 16 vCPUs (AMD EPYC), summing to 9.3 min.", "r²SCAN+rVV10 single point with band energies, 2 runs (76 atoms, 60 k-points, spin-polarised): 2.9 min (bands at 60 k-points) and 3.8 min (bands at 96 k-points) on 16 vCPUs (AMD EPYC).", "Together these used 9.0 vCPU-hours."]}}